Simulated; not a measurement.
{"formula": "Pb5As3O9Cl", "space_group": "P6_3/m", "property": "core-level shift in X-ray photoemission", "of": {"line": "Cl 2p", "reference": "BiOCl, in space group 129"}, "method": {"name": "r²SCAN without spin–orbit coupling, with a core electron taken out of one atom in a supercell of 72 atoms, and the valence electrons relaxed (ΔSCF). Our own script subtracts the reference crystal's result", "program": "VASP 6.6.1, with our DFT code and pydefect 0.10.1 for a charged supercell's images", "known_error": "Our only tests on halogens were five lines of Cl, Br and I in semiconductors without moments, whose shifts lay from 0.3 eV below rough measured ones to 1.7 above them."}, "notes": ["The hole leaves the supercell charged. The screening part includes a correction of +0.37 eV for its periodic images, with the electrons' permittivity of 4.8 that our DFT code gives in r²SCAN.", "Counted from the valence band's top, as the known error's measurements of such crystals are too, a shift tells as much of that top as of the atom's charge. Counted from the Fermi level, as most spectra are, the line would lie higher by up to that top's real distance from the conduction band. The top is r²SCAN's, whose error differs between kinds of state, so a small shift between two crystals with unlike tops may be the functional's.", "The reference is counted from its valence band's top, so the shift is higher than it would be from its Fermi level, by up to its gap. The reference's hole is corrected for its periodic images, and that is subtracted with it.", "A positive shift is a higher binding energy than the reference's. The initial-state part is from the level's depth in the ground state, and the screening part is positive where the hole is screened less well than in the reference. Satellites, vibrations and surfaces are left out.", "The level's depth is from the crystal's own cell, and the screening part from two runs of the supercell with the same settings, with the hole and without. There the hole's atom is a species of its own, and the others may have softer PAW files.", "The reference was calculated at its measured structure.", "The remaining notes are on the crystal's structure and ground state.", "The gap in r²SCAN is typically 20 to 30% too narrow, by our tests.", "With spin–orbit coupling a gap in r²SCAN is usually too narrow, so it needn't be nearer the real one than the gap without."], "caution": "The crystal's structure or ground state is in some doubt; see the notes after the results.", "values": {"binding_energy_from_the_valence_band_top_eV": 196.03, "binding_energy_shift_eV": 0.53, "initial_state_part_eV": 0.46, "screening_part_eV": 0.07, "counted_from": "the valence band's top", "reference_counted_from": "the valence band's top"}, "structure": {"cell": {"a": 10.394, "c": 7.064}, "sites": [["Pb", "4f", "1/3", "2/3", 0.0105], ["Pb", "6h", 0.0387, 0.2666, 0.25], ["As", "6h", 0.0156, 0.6007, 0.25], ["O", "6h", 0.1493, 0.5365, 0.25], ["O", "12i", 0.0954, 0.7243, 0.0603], ["Cl", "2b", 0, 0, 0]], "relaxed_in": "r²SCAN", "starting_structure": "a measured one from the Crystallography Open Database"}, "ground_state": {"method": "r²SCAN", "program": "our DFT code", "energy_above_hull_meV_per_atom": 0, "magnetic_order": "none"}, "notes_on_the_results": {"notes": ["The binding energy is that of Cl 2p3/2, on a scale that puts BiOCl at 195.5 eV, which we worked out from the spectra of Bhachu et al., 2016. That value is good only to about half an eV.", "The remaining notes are on the crystal's structure and ground state.", "The ground state's band edges weren't searched for again with spin–orbit coupling, so its gap with that may be too wide."]}, "run_times": {"this_property": ["Our DFT code, r²SCAN DFPT permittivity and Born charges with their ground state (36 atoms, 36 k-points, further k-points of its own for the field's response): 50 s on 16 vCPUs (AMD EPYC).", "pydefect, image-charge correction, 2 runs: 2 s each on 4 vCPUs (AMD EPYC).", "Our DFT code, r²SCAN DFPT permittivity and Born charges with their ground state (6 atoms, 72 k-points, further k-points of its own for the field's response): 10 s on 4 vCPUs (AMD EPYC).", "Its runs, timed or not, include those on its reference."]}}